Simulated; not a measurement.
{"formula": "LiOH", "space_group": "P4/nmm", "property": "phonon spectrum", "method": {"name": "harmonic phonons by finite displacements in r²SCAN+rVV10", "program": "The DFT code for the forces and phonopy 4.13 for the interpolation, with our own scripts for the force constants and sums", "known_error": "In our tests of r²SCAN on insulators without moments, the highest optical frequency at Γ, without any longitudinal shift, was typically 1.3% from the measured one (91 crystals) and the entropy at 298 K 1.2% (62), with nine in ten within about 6 and 4%, but one soft polar mode was 30% too low."}, "notes": ["The force constants are from frozen waves at 15 distinct wavevectors, on a superlattice that is at least 16 Å across.", "The LO–TO splitting is from Born charges and ε∞ found by perturbation theory with r²SCAN.", "The optical frequencies at Γ are without the shift of the longitudinal modes.", "The sums over the modes are given whether or not the crystal survives to each temperature, and leave out anharmonicity and thermal expansion.", "An instability between the calculated wavevectors could be missed, as could a weak one to a uniform strain.", "The Debye temperature is that of a Debye spectrum with the same mean frequency, and can lie far from the usual one, which rests on the sound waves.", "The dispersion's lines are in the reciprocal axes of the conventional cell, and run from Γ up to the wave that doubles the primitive cell. A point with * is interpolated, which is least sure for the lowest branches, and can make a real mode imaginary. At ζ = 0 the longitudinal modes have their shift for that direction.", "The remaining notes are on the crystal's structure and ground state.", "A real form can lie above another if it is made at high pressure or temperature. DFT can also misrank two forms, as r²SCAN puts rutile above anatase, and hcp Co above bcc.", "The gap in r²SCAN+rVV10 is typically 20 to 30% too narrow, by our tests."], "caution": "Some of these results are doubtful; see the notes after them.", "values": {"has_imaginary_modes": null, "highest_frequency_cm-1": 3840, "optical_frequencies_at_gamma_cm-1": [289, 289, 325, 344, 344, 357, 486, 486, 542, 564, 564, 642, 642, 3825, 3835], "highest_longitudinal_frequency_at_gamma_cm-1": 3840, "frequencies_at_zone_boundary_cm-1": {"Z": [36, 36, 113, 262, 262, 330, 334, 374, 374, 481, 481, 578, 578, 639, 639, 657, 3827, 3838], "X": [126, 126, 214, 214, 364, 364, 421, 421, 486, 486, 525, 525, 542, 542, 678, 678, 3828, 3828], "R": [127, 127, 217, 217, 334, 334, 366, 366, 510, 510, 529, 529, 545, 545, 720, 720, 3829, 3829], "A": [131, 131, 279, 279, 309, 309, 376, 376, 378, 378, 389, 389, 645, 645, 797, 797, 3828, 3828], "M": [141, 141, 292, 292, 314, 314, 355, 355, 389, 389, 453, 453, 666, 666, 744, 744, 3828, 3828]}, "dispersion_cm-1": {"(ζ, 0, 0)": {"ζ = 0": [0, 0, 0, 289, 289, 325, 344, 357, 421, 486, 542, 564, 564, 642, 642, 731, 3825, 3835], "ζ = 1/8*": [21, 61, 80, 284, 304, 324, 352, 358, 439, 489, 526, 559, 567, 634, 646, 727, 3826, 3835], "ζ = 1/4": [53, 119, 136, 270, 322, 337, 363, 392, 472, 497, 499, 545, 559, 610, 654, 713, 3827, 3833], "ζ = 3/8*": [91, 147, 170, 247, 341, 363, 387, 439, 461, 503, 516, 521, 543, 576, 664, 695, 3827, 3830], "ζ = 1/2": [126, 126, 214, 214, 364, 364, 421, 421, 486, 486, 525, 525, 542, 542, 678, 678, 3828, 3828]}, "(ζ, ζ, 0)": {"ζ = 0": [0, 0, 0, 289, 289, 325, 344, 357, 421, 486, 542, 564, 564, 642, 642, 731, 3825, 3835], "ζ = 1/8*": [31, 74, 122, 299, 300, 304, 346, 366, 470, 478, 511, 548, 569, 627, 654, 733, 3826, 3834], "ζ = 1/4": [83, 127, 219, 275, 320, 320, 344, 410, 440, 456, 495, 526, 559, 628, 691, 736, 3826, 3830], "ζ = 3/8*": [131, 142, 275, 291, 318, 341, 342, 351, 411, 427, 447, 473, 636, 653, 730, 741, 3827, 3829], "ζ = 1/2": [141, 141, 292, 292, 314, 314, 355, 355, 389, 389, 453, 453, 666, 666, 744, 744, 3828, 3828]}, "(0, 0, ζ)": {"ζ = 0": [0, 0, 0, 289, 289, 325, 344, 344, 357, 486, 486, 564, 564, 642, 642, 662, 3825, 3840], "ζ = 1/8*": [12, 12, 39, 283, 283, 326, 353, 353, 354, 485, 485, 566, 566, 642, 642, 660, 3825, 3839], "ζ = 1/4*": [23, 23, 75, 273, 273, 330, 345, 367, 367, 484, 484, 571, 571, 641, 641, 658, 3826, 3838], "ζ = 3/8*": [32, 32, 102, 265, 265, 332, 335, 373, 373, 482, 482, 576, 576, 640, 640, 657, 3827, 3838], "ζ = 1/2": [36, 36, 113, 262, 262, 330, 334, 374, 374, 481, 481, 578, 578, 639, 639, 657, 3827, 3838]}}, "density_of_states": {"bin_width_cm-1": 200, "percent_of_modes": [14, 32, 27, 17, 0, 0, 0, 0, 0, 0, 0, 0, 0, 0, 0, 0, 0, 0, 0, 11]}, "mean_frequency_cm-1": 792, "mean_frequency_by_element_cm-1": {"Li": 456, "O": 363, "H": 1557}, "debye_temperature_of_the_mean_frequency_K": 1519, "widest_gap_cm-1": 3028, "branch_groups": [{"branches": 16, "range_cm-1": [0, 797], "kinetic_energy_percent": {"Li": 37, "O": 37, "H": 26}}, {"branches": 2, "range_cm-1": [3825, 3840], "kinetic_energy_percent": {"H": 94}}], "zero_point_energy_meV_per_atom": 147.2, "vibrational_free_energy_meV_per_atom": {"50 K": 147, "100 K": 146, "200 K": 141, "298 K": 129, "600 K": 64, "1000 K": -70}, "vibrational_entropy_J_per_K_mol_atoms": {"50 K": 0.8, "100 K": 2.8, "200 K": 8.3, "298 K": 13.8, "600 K": 26.6, "1000 K": 37.4}, "isochoric_heat_capacity_J_per_K_mol_atoms": {"50 K": 1.6, "100 K": 4.8, "200 K": 11.7, "298 K": 15.8, "600 K": 20.2, "1000 K": 21.8}, "isochoric_specific_heat_at_298_K_J_per_g_K": 1.98, "mean_on_site_force_constant_N_per_m": {"Li": 96, "O": 365, "H": 286}, "rms_displacement_along_one_axis_at_298_K_Å": null, "rms_displacement_along_one_axis_at_0_K_Å": null, "rms_displacement_by_axis_at_298_K_Å": null}, "measured": ["The measured heat capacity is 16.57 J/(K·mol of atoms), at 298 K (quoted by the CRC Handbook of Chemistry and Physics, 2000).", "The measured standard entropy is 14.27 J/(K·mol of atoms), at 298 K (quoted by the CRC Handbook of Chemistry and Physics, 2000).", "The measured highest infrared-active phonon that isn't an LO mode is 3678 cm⁻¹, an O–H stretch, by infrared absorption, on a thin solid layer (Jones, The Journal of Chemical Physics, 1954).", "A measured heat capacity is at constant pressure, and so tends to lie above one at constant volume. It also includes any share of the spins and of the conduction electrons.", "A measured entropy includes any share of the spins and of the conduction electrons, and what expansion adds, which a value at a fixed volume leaves out.", "A measured frequency includes anharmonicity, which a harmonic one leaves out, and a mode that the measurement doesn't see can lie higher.", "Measured: heat capacity 49.6 J/(mol K), or 16.5 J/(K·mol of atoms) (298 K).", "Measured: heat capacity 11.85 cal/(mol K), or 16.53 J/(K·mol of atoms) (298 K).", "Measured: standard entropy 42.8 J/(mol K) (tetragonal, 298 K).", "Measured: standard entropy 42.8 J/(mol K), or 14.3 J/(K·mol of atoms) (tetragonal, 298 K)."], "structure": {"origin_choice": 2, "cell": {"a": 3.497, "c": 4.17}, "sites": [["Li", "2a", 0.75, 0.25, 0], ["O", "2c", 0.25, 0.25, 0.2028], ["H", "2c", 0.25, 0.25, 0.4332]], "relaxed_in": "r²SCAN+rVV10", "starting_structure": "a measured one from the Crystallography Open Database"}, "ground_state": {"method": "r²SCAN+rVV10", "program": "dft", "energy_above_hull_meV_per_atom": 7, "magnetic_order": "none"}, "notes_on_the_results": {"notes": ["The zone's boundary is listed only where a wave doubles the cell. The softest mode there has 68% of its kinetic energy on O and 28% on Li, and moves the atoms mostly perpendicular to c.", "A mode at Γ or on the zone's boundary is too soft, beside the calculation's noise, to be sure of its frequency or that it's real, so the displacements are unsettled and may be far off, and the sums at 50 to 200 K are less sure than the rest.", "The remaining notes are on the crystal's structure and ground state.", "Its volume ends 6% smaller than in the measured structure from which it began. The calculation leaves out thermal and zero-point expansion.", "The crystal lies 7 meV per atom above another structure of this formula, one from our own calculations in space group P4_2/mbc."]}, "run_times": {"this_property": ["r²SCAN+rVV10 single point, 20 runs: from 4 s (6 atoms, 256 k-points) to 9 s (12 atoms, 128 k-points) on 4 vCPUs (AMD EPYC), summing to 2.4 min.", "r²SCAN+rVV10 single point, 41 runs: from 4 s (24 atoms, 64 k-points) to 13 s (48 atoms, 32 k-points) on 16 vCPUs (AMD EPYC), summing to 5.2 min.", "r²SCAN DFPT permittivity and Born charges with their ground state (6 atoms, 192 k-points, further k-points of its own for the field's response): 6 s on 4 vCPUs (AMD EPYC).", "phonopy, phonon spectrum and thermal properties from given force constants (6 atoms): 2 s on 4 vCPUs (AMD EPYC).", "phonopy, phonon density of states from given force constants (6 atoms): 2 s on 4 vCPUs (AMD EPYC).", "phonopy, phonon dispersion from given force constants (6 atoms): 2 s on 4 vCPUs (AMD EPYC).", "Together these used 93 vCPU-minutes."]}}